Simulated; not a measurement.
{"formula": "InSb4Te7", "space_group": "P-3m1", "property": "electron–phonon coupling and superconductivity", "method": {"name": "An attempt at harmonic phonons and their coupling to the electrons by linear response in r²SCAN, without spin–orbit coupling, and then at the isotropic Eliashberg equations, with an assumed μ* of 0.13, the conventional value (arXiv:cond-mat/9604124), which we take at the phonons' root mean square energy", "program": "dft"}, "notes": ["The second relaxation and the linear response have no dispersion forces."], "caution": "Some of these results are doubtful; see the notes after them.", "structure": {"cell": {"a": 4.285, "c": 24.292}, "sites": [["In", "1a", 0, 0, 0], ["Sb", "2d", "1/3", "2/3", 0.1569], ["Sb", "2d", "1/3", "2/3", 0.4185], ["Te", "1b", 0, 0, 0.5], ["Te", "2c", 0, 0, 0.2271], ["Te", "2d", "1/3", "2/3", 0.6515], ["Te", "2d", "1/3", "2/3", 0.925]], "relaxed_in": "r²SCAN+rVV10", "starting_structure": "a calculated one from the Alexandria database"}, "values": {"electron_phonon_coupling_lambda": null, "superconducting_temperature_K": null}, "ground_state": {"method": "r²SCAN+rVV10", "program": "dft", "energy_above_hull_meV_per_atom": 19, "magnetic_order": "none"}, "notes_on_the_results": {"notes": ["No value is given. It is a semimetal or a poor metal, with a plasma energy of 1.4 eV in r²SCAN, whose few carriers depend too much on the functional and the mesh.", "The run's numbers follow all the same. They may be far off.", "The DFT code relaxed the crystal again in r²SCAN, where its volume is 3.7% larger, its cell's proportions change by 2% and its atoms move by up to 0.12 Å. Linear response gave its harmonic phonons and their coupling to the electrons, on a mesh that stands for a supercell 13 Å wide. The electrons' smearing of 0.4 eV, with which the phonons were calculated, can hide a weak charge-density wave. For the sums over the Fermi surface, the phonons and their coupling were interpolated onto a much denser mesh.", "Coupling: λ = 1.25, with 0.29 states per eV per atom at r²SCAN's Fermi level. The density of states is averaged over much less than 0.1 eV, and a mean over that range differs from it. The phonons that couple have a logarithmic mean of 5.9 meV and a root mean square of 7.2 meV, so λ⟨ω²⟩ = 64 meV². That product goes inversely as the mass of the atoms that move, so it weighs light atoms most, and compares the strength of scattering only between crystals of like masses. The highest phonon is 21.2 meV.", "Phonons under 6.4 meV give half of λ. By wavevector, the 30% of the zone that couples most strongly gives half. The three lowest of the 36 branches give 20%. By the atoms that move, In gives 0.12, Sb gives 0.42 and Te gives 0.70.", "Transition: the isotropic Eliashberg equations give 5.9 K with an assumed repulsion of μ* = 0.13 at the phonons' root mean square energy, 6.8 K with 0.10 and 5.1 K with 0.16. McMillan's formula gives 5.8 K, and Allen and Dynes's 6.2 K.", "The anisotropic equations, which let the gap vary over the Fermi surface as it can in a clean crystal, and follow the density of states away from the Fermi level, give 6.2 K. At a quarter of that temperature, the middle 90% of the states at the Fermi level have gaps of 0.99 to 1.24 meV, a spread of 23% of their mean.", "The coupling makes the electrons 1 + λ = 2.25 times as heavy, and with that their heat capacity over the temperature is γ = 18.36 mJ/(mol K²) per formula unit. The bands alone give a plasma energy of E = 1.4 eV and a Fermi speed of v = 0.30 × 10⁶ m/s, in the mean over directions. Without defects, the London penetration depth is then ħc√(1 + λ)/E = 207 nm. Mitrović's fit gives a superconducting gap of Δ = 1.05 meV for the isotropic transition, and so a coherence length of ħv/(πΔ(1 + λ)) = 26.8 nm.", "With an eighth of the points on the mesh for the Fermi surface, λ comes out 11% higher, and the transition 0.8 K higher. That is usually mostly the coarser mesh's own error, and no error bar. The density of states on the mesh for the Fermi surface is 4% above the converged one, so λ is probably about as much too high. The figure that is given for the states at the Fermi level is the converged one, and not the mesh's. The phonons' own mesh wasn't refined. The phonons were calculated directly at none of the wavevectors that would double the primitive cell, so an instability there could be missed. Correcting the interpolated phonons on a finer mesh of k-points moves λ by an estimated 51%, so it is rougher than usual."], "on_the_method": {"known_error": "In our tests on 39 superconductors it gave 0.3 to 5.5 times the measured transition temperature, and typically 1.3 times, on 20 its λ was typically 1.5 times the value inferred from experiment, and a few metals that hardly superconduct, or don't, got transitions of up to 12 K. Those runs had passed the checks that this one failed."}}, "run_times": {"this_property": ["r²SCAN single point (12 atoms, 27 k-points): 5 s on 4 vCPUs (Intel Xeon 6975P-C).", "r²SCAN relaxation (12 atoms, 144 k-points, 6 steps): 22 s on 4 vCPUs (AMD EPYC 9R45).", "r²SCAN relaxation (12 atoms, 288 k-points, 5 steps): 4 s on one H100 GPU.", "r²SCAN DFPT electron–phonon coupling with its ground state, Boltzmann resistivity and Eliashberg equations (12 atoms, 243 k-points, 9-point q-mesh, 4,608-point fine k- and q-mesh): 92 min on 60 vCPUs (Intel Xeon).", "Together these used 92 vCPU-hours and 4 s of an H100."]}}